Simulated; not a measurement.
{"material": "amorphous SiO₂/largely crystalline HfO₂ with an oxide layer of 50% Lu and 50% P", "family": "dipole layers between amorphous silica and largely crystalline hafnia", "design": {"dopant": "P", "codopant": "Lu", "share": 50}, "added_cations_1e14_per_cm2": {"Lu": 3.63, "P": 3.63}, "method": "Learned potentials made this structure. NEP89 quenched the two films, and PET-MAD relaxed them, and then, with every mass set to 25 u, melted the middle of the stack at 5000 K, held it at 3200 K for 4.5 ps, cooled it to 1400 K in 9 ps and then to 100 K, and relaxed it. r²SCAN in our DFT code at 500 eV (PAW, Γ point, dipole correction) then relaxed it for up to 12 steps, towards 0.12 eV/Å. Atoms tagged 0 stayed where the potentials put them, and those tagged 2 moved as one body. The undoped stacks' and crystalline oxides' values were calculated beforehand in our DFT code, with the same PAW files. A threshold shift is the vacuum step of a blank, which is the same stack with a layer of HfO₂, less this stack's. In trials with P alone, no chain of bonds joined the silica to the hafnia in 3 of 16 cells. The shift of such a cell is that of two separate faces with the oxide between them, and not of a bonded gate stack.", "check_against_measurements": {"summary": "This method missed its check against measured shifts twice. At first, against the stack with no layer, only three of La, Al, Y, Mg and Sc had the right sign, where four were asked. The blank was brought in after that, and Ti, Ta, Sr and three lanthanides were tried, the last with Y standing in for them in the melt. Differences between layers were then 0.32 V off (root mean square), where 0.25 was allowed and predicting no change gives 0.44. Against the blank, ten of the 11 shifts were too negative, and two of the three measured as positive weren't reproduced. The most negative shift was about twice the largest reported for it, and for the four new elements with negative measured shifts, differences were no better than predicting none. So the check supports a large change's direction, and not its size. Most measured doses are unknown, and two values are inferred from abstracts. The other elements, and the gap, thickness and energy, are unchecked.", "properties": {"threshold shift": {"bar": "missed, with differences between layers 0.32 V off, where 0.25 was allowed and predicting no change gives 0.44, and two of three measured positive shifts not reproduced", "least_change_taken_as_resolved": "0.75 V"}}}, "limits": "There is no silicon channel, gate metal or fixed charge, and the layer was put at the interface by hand. The potentials have no explicit long-range electrostatics. PET-MAD's energies favour large dipoles more than r²SCAN's do, so it probably exaggerates differences between layers. The slab's free faces can set its gap. The melt's height is fixed by an assumed volume for each oxide, which the added thickness mostly repeats.", "zero_of_the_shifts": "The blank only adds HfO₂ to HfO₂, which should shift nothing, yet its vacuum step lies 0.26 ± 0.05 V from that of the stack with no layer, for an unknown cause. So the zero of these shifts is unsure by about that much, and those from the blank were mostly more negative than the measured ones.", "cells": 126, "threshold_shift_V": {"mean": -0.295, "standard_error": 0.094}, "added_thickness_angstrom": {"mean": 3.153, "standard_error": 0.027}, "slab_gap_r2SCAN_plus_HSE06_opening_eV": {"mean": 4.967, "standard_error": 0.064}, "energy_per_cation_from_crystalline_oxide_eV": {"mean": -0.508, "standard_error": 0.032}, "single_cells_shifts_V": [0.01, -0.49, -0.1, -0.29, -0.48, -0.31, 0.29, -1.47, -0.08, -0.79, -0.73, -0.13, -0.85, -1.1, 1.15, -0.27, -1.33, -1.55, 2.24, -0.24, -0.76, 1.41, 0.5, 1.2, -0.54, -0.56, 0.18, 0.67, -0.94, -0.1, -1.54, -1.03, -1.49, 1.5, -1.74, -1.0, -1.48, 0.05, 0.81, -0.5, -1.45, -0.57, -0.18, -0.41, -0.39, 0.6, 1.76, -0.02, 0.65, 0.78, -2.17, -1.69, 1.33, 1.46, 0.45, -0.64, -1.24, -1.5, -1.28, 0.24, -0.75, -1.22, 0.02, -1.1, -0.23, 0.59, 0.3, -1.37, -0.29, -0.0, 0.55, 0.15, -0.35, -1.52, 0.9, 1.75, -0.13, -1.05, 0.16, -0.79, 0.1, -1.34, -0.82, -1.29, -4.09, 1.42, 1.92, 0.51, 0.42, 0.35, 1.17, 0.37, -0.14, 0.15, -0.29, -1.43, -1.1, 0.24, 0.23, -1.93, -1.43, 0.48, -0.68, 1.36, -0.34, -0.75, -0.1, -1.79, -0.72, -1.08, -0.24, 2.32, -1.04, 0.85, -2.24, 0.01, -1.89, -0.2, -0.66, -1.49, -0.91, 1.02, -1.07, -2.09, 1.05, 0.46], "report": "Means over 126 cells, each ± its standard error. Learned potentials melted, quenched and relaxed them, and r²SCAN relaxed their middles further.\nLeft out: 2 because the gap was under 0.2 eV.\nThreshold shift from the blank: −0.30 ± 0.09 V. Single cells scatter by 1.05 V, with quartiles of −1.06, −0.29 and +0.36 V.\nThat is a dipole of −0.11 ± 0.03 D for each added cation, counted positive where the hafnia's side is positive.\nFrom the stack with no layer, the shift would be −0.03 ± 0.09 V. The check against measurements didn't settle which zero is better.\nFormal ionic charges on the same atoms, with no electronic screening, would give −0.31 ± 0.32 V from the blank.\nIn 4 of the cells, HSE06 at fixed atoms moves the shift by −0.01 ± 0.01 V. That isn't included.\nNo measured shift was compared for Lu.\nNo measured shift was compared for P.\nLu: effective coordination number 5.0, with Lu–O bonds of 2.19 Å. Of its oxygens, 31% also bind Si and 45% Hf. Its depths have a standard deviation of 1.9 Å.\nP: effective coordination number 3.9, with P–O bonds of 1.54 Å. Of its oxygens, 14% also bind Si and 51% Hf. Its depths have a standard deviation of 1.6 Å.\nAgainst the stack with no layer, Si–O–Si bridges change by −0.0 ± 0.2 a cell, and oxygens on just one Si by +0.1 ± 0.4. Against the blank, whose HfO₂ itself opens about two bridges, they change by +2.0 ± 0.2 and −4.0 ± 0.4.\nThickness added to the stack with no layer: +3.15 ± 0.03 Å. The melt was held 3.15 Å taller, by an assumed 43.5 Å³ for each added cation with its oxygen, so this thickness mostly repeats an input.\nGap of the whole slab: 4.97 ± 0.06 eV, against 5.09 in the blank. It is r²SCAN's mean of 3.85 eV, plus the 1.11 eV that HSE06 adds in 4 of the cells.\nIn r²SCAN the highest filled state lies 93% on O, with 28% in the two unmelted outer layers. In r²SCAN the lowest empty state lies 48% on Hf, 45% on O, with 64% in the two unmelted outer layers. A state's shares are as our DFT code divides it among the atoms, and another division would give other shares.\nEnergy to take in a cation from Lu₂O₃ (space group 206, relaxed in r²SCAN in VASP) and P₂O₅ (space group 62, relaxed in r²SCAN in VASP): −0.51 ± 0.03 eV. It includes what the fast quench leaves in the glass.\nIn trials with P alone, no chain of bonds joined the silica to the hafnia in 3 of 16 cells. The shift of such a cell is that of two separate faces with the oxide between them, and not of a bonded gate stack.\nr²SCAN's root mean square force on the melted atoms was 0.22 eV/Å before it relaxed them. The largest force left in a cell has a median of 0.10 eV/Å, and is at most 3.08.", "run_times": ["melt and quench of 2 cells with the learned potential PET-MAD, 64 runs (168 atoms): 2,691 to 5,800 s each on 4 vCPUs (AMD EPYC, Intel Xeon).", "r²SCAN relaxation in our DFT code, 128 runs (168 atoms): 142 to 1,393 s each on 16 vCPUs (AMD EPYC, Intel Xeon).", "HSE06 single point in our DFT code, 4 runs (168 atoms): 432 to 876 s each on 16 vCPUs (AMD EPYC, Intel Xeon)."]}